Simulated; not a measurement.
{"formula": "Ni6Cu5Ga", "space_group": "Immm", "property": "plasma frequency and Fermi velocity", "method": {"name": "r²SCAN", "program": "The DFT code and BoltzTraP2 26.3.1", "known_error": "In our tests on 28 metals, its plasma frequencies missed the measured ones by 13% in the median and were mostly too high, most of all in the magnets Fe and FeSn, at 1.7 and 2.6 times the measured."}, "notes": ["BoltzTraP2 interpolated the bands from 13107 irreducible k-points. The sums over the Fermi surface are at 300 K, without spin–orbit coupling. The plasma frequency is Drude's, unscreened. All electrons are taken to have one mean free path λ, which isn't calculated. Correlations that make electrons heavier are left out.", "These are the figures of the magnetic order that is given, and can change much with that order."], "caution": "The crystal's structure or ground state is in some doubt; see the notes after the results.", "values": {"plasma_frequency_eV": 5.0, "rms_fermi_velocity_1e5_m_per_s": 4.2, "resistivity_times_mean_free_path_1e-16_ohm_m2": 9.04, "lowest_plasma_frequency_eV": 4.58, "highest_plasma_frequency_eV": 5.27, "resistivity_times_mean_free_path_along_best_axis_1e-16_ohm_m2": 8.31, "resistivity_times_mean_free_path_along_worst_axis_1e-16_ohm_m2": 10.8}, "structure": {"cell": {"a": 3.597, "b": 6.836, "c": 10.76}, "sites": [["Ni", "4g", 0, 0.2536, 0], ["Ni", "8l", 0, 0.248, 0.3335], ["Cu", "2b", 0, 0.5, 0.5], ["Cu", "4i", 0, 0, 0.1645], ["Cu", "4j", 0.5, 0, 0.328], ["Ga", "2c", 0.5, 0.5, 0]], "relaxed_in": "r²SCAN", "starting_structure": "a calculated one from the Alexandria database"}, "ground_state": {"method": "r²SCAN", "program": "dft", "energy_above_hull_meV_per_atom": 61, "magnetic_order": "antiferromagnetic", "kind_of_order_is_decided_in_this_method": false}, "notes_on_the_results": {"notes": ["The plasma frequency is 5.27 eV along b, 5.12 along a and 4.58 along c, with a root mean square of 5.00. On their own k-mesh, these sums have 0.60 states per eV and atom at the Fermi level.", "The resistivity times λ is 8.31 × 10⁻¹⁶ Ω m² along a, 8.39 along b and 10.8 along c, with a harmonic mean of 9.04.", "The remaining notes are on the crystal's structure and ground state.", "The magnetic order is undecided, since the lowest states are too close to rank with confidence. DFT often gives a metal weak moments that the real one lacks, so this one's may not be real."]}, "run_times": {"this_property": ["r²SCAN single point with band energies, 135 runs (24 atoms, 360 k-points, spin-polarised): from 55 s (bands at 60 k-points) to 3.1 min (bands at 193 k-points) on 16 vCPUs, summing to 3.8 h.", "BoltzTraP2, band interpolation and Boltzmann transport, 5 runs (24 atoms, 42 bands): from 17 s (60 irreducible k-points) to 62 s (2,340 irreducible k-points) on 4 vCPUs (AMD EPYC), summing to 2.4 min.", "BoltzTraP2, band interpolation and Boltzmann transport, 2 runs (24 atoms, 42 bands): 3.3 min (6,318 irreducible k-points) and 13 min (13,107 irreducible k-points) on 32 vCPUs.", "Together these used 70 vCPU-hours."]}}